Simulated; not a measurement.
{"formula": "Ba6Pt2Cu", "space_group": "C2/m", "property": "one free layer's structure and bands, and the energy to peel it off the crystal", "method": {"name": "r²SCAN+rVV10", "program": "dft", "known_error": "Layers with moments or a Hubbard U are all but untested against measurement, and in our tests of r²SCAN+rVV10 on others its exfoliation energies lay within the wide scatter of measurements for three crystals and 35% under the one measurement for a fourth, and of gapless layers only graphene has been compared, whose work function it put 0.3 eV too low."}, "notes": ["The layer's values leave out spin–orbit coupling.", "r²SCAN can give a metal moments that the real one lacks, so the layer's may be false, and so may the bands that it has with them.", "The layer was relaxed with about 14 Å of vacuum between its images, keeping its symmetry, and wasn't tested for distortions or unstable vibrations. Its cell is converged to about 0.3% by its stress, with any steps made between relaxations in fixed cells.", "The space group and the ground state are the bulk crystal's, as are the sizes of the errors in the later notes, though their warnings about the method hold for the layer too."], "caution": "Some of these results are doubtful; see the notes after them.", "structure": {"free_layer": {"layer_group_in_its_standard_setting": "c2/m11", "cell": {"a": 4.599, "b": 12.187, "gamma": 100.88}, "columns": ["element", "x", "y", "height_Å"], "atoms": [["Ba", 0.8855, 0.771, -1.673], ["Ba", 0.5594, 0.1188, -1.653], ["Ba", 0.222, 0.444, -1.629], ["Ba", 0.778, 0.556, 1.629], ["Ba", 0.4406, 0.8811, 1.653], ["Ba", 0.1145, 0.229, 1.673], ["Pt", 0.3335, 0.6671, -0.017], ["Pt", 0.6665, 0.333, 0.017], ["Cu", 0.0, 0.0, 0.0]], "relaxed_in": "r²SCAN+rVV10"}, "bulk_crystal": {"cell": {"a": 19.899, "b": 4.574, "c": 9.099, "beta": 102.68}, "sites": [["Ba", "4i", 0.165, 0, 0.0991], ["Ba", "4i", 0.1725, 0, 0.5695], ["Ba", "4i", 0.4922, 0, 0.7515], ["Pt", "4i", 0.3337, 0, 0.6689], ["Cu", "2a", 0, 0, 0]], "relaxed_in": "r²SCAN+rVV10", "starting_structure": "a calculated one from the Alexandria database"}}, "values": {"exfoliation_energy_meV_per_Å2": 31.1, "exfoliation_energy_meV_per_atom": 189, "exfoliation_energy_from_a_better_stacking_meV_per_Å2": 31.6, "layer_band_gap_eV": 0.0, "layer_states_at_fermi_level_per_eV_per_atom": 0.86, "layer_work_function_eV": 2.62, "layer_magnetic_order": "ferromagnetic", "layer_net_moment_μB_per_formula_unit": 0.64, "layer_thickness_between_outermost_nuclei_Å": 3.35, "layer_strain_when_freed_percent": {"least": 0.4, "greatest": 0.5}, "layer_spacing_in_the_crystal_Å": 7.41, "shortest_contact_between_layers_Å": 4.65}, "ground_state": {"method": "r²SCAN+rVV10", "program": "dft", "energy_above_hull_meV_per_atom": 56, "magnetic_order": "none"}, "notes_on_the_results": {"notes": ["Those differ slightly, which adds to the error of any difference between the runs, and can by itself fail a check.", "By an estimate from runs of rigid layers, the crystal would gain 0.4 meV/Å² by sliding its layers to another stacking.", "Unlike the crystal, the free layer has moments, from a start with parallel spins, which alone was tried.", "The shortest contact between the crystal's layers is Ba–Ba, which may be partly a chemical bond, unlike those in the van der Waals crystals of our tests.", "The remaining notes are on the crystal's structure and ground state.", "No moments are counted, by the atomic spheres and the net moment, but the run that gives the ground state's energy is spin-polarised, which the real crystal may not be. Its spin density's absolute value adds up to 0.15 μB per atom. Other results here may be for a state without spin."]}, "run_times": {"this_property": ["r²SCAN+rVV10 single point, 8 runs (9 atoms, 540 k-points): 23 to 65 s each on 16 vCPUs, summing to 5.0 min.", "r²SCAN+rVV10 single point, 4 runs (9 atoms, 60 k-points, cell with vacuum): from 32 s to 2.9 min (spin-polarised) on 16 vCPUs, summing to 6.7 min.", "r²SCAN+rVV10 relaxation in a fixed cell, 5 runs (9 atoms, 60 k-points, spin-polarised, cell with vacuum): from 3.6 min (3 steps) to 8.7 min (4 steps) on 16 vCPUs (Intel Xeon), summing to 27 min.", "r²SCAN+rVV10 single point with band energies (9 atoms, 60 k-points, bands at 88 k-points, spin-polarised, cell with vacuum): 2.3 min on 16 vCPUs (Intel Xeon).", "Together these used 11 vCPU-hours."]}}